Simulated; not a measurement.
{"formula": "RbBiCr4O14", "space_group": "P2_1/c", "property": "point defect", "of": {"defect": "Sn on Bi's site"}, "method": {"name": "HSE06 supercell at one k-point, with the atoms held where r²SCAN left them after a search in PBEsol, and corrected for its size", "program": "VASP 6.6.1, with our DFT code for the band gap and the permittivities, and pydefect 0.10.1 for the correction"}, "notes": ["Charges from +1 to −1 were calculated, in a supercell of 160 atoms whose images lie 12.0 Å apart. There, at one mean-value k-point, away from Γ, VASP relaxed nine defect structures with PBEsol, and then, with r²SCAN, the best at each charge that the defect held. A relaxation stops, often at its first step in the second functional, once it is predicted to gain under 4 meV more in the first or 8 meV in the second, and that gain is counted. One that runs out of steps may have up to 50 meV left. The size correction (after Kumagai and Oba) uses a static permittivity of 8 to 22 by axis.", "Only the nearest neighbours are listed, so longer bonds may be left out.", "In such a compound of Bi and Cr, HSE06's gap may be too wide as well as too narrow, and the levels' depths err with it."], "caution": "Some of these results are doubtful; see the notes after them.", "values": {"host_band_gap_eV": 3.42, "stable_charges": [1, -1], "further_charges_may_be_stable": true, "transition_levels": [{"charges": "+1/-1", "above_valence_band_eV": 2.78, "below_conduction_band_eV": 0.65}]}, "structure": {"cell": {"a": 8.88, "b": 17.04, "c": 8.3, "beta": 91.71}, "sites": [["Rb", "4e", -0.0029, 0.1234, 0.2639], ["Bi", "4e", 0.4913, 0.1245, 0.2911], ["Cr", "4e", 0.2341, 0.0518, 0.6315], ["Cr", "4e", 0.2695, 0.7033, 0.8377], ["Cr", "4e", 0.2846, 0.1845, 0.9159], ["Cr", "4e", 0.2984, 0.5589, 0.5871], ["O", "4e", 0.0566, 0.0476, 0.6387], ["O", "4e", 0.1267, 0.7066, 0.9466], ["O", "4e", 0.126, 0.2217, 0.8736], ["O", "4e", 0.1637, 0.5176, 0.4907], ["O", "4e", 0.2243, 0.6444, 0.6706], ["O", "4e", 0.2794, 0.1, 0.4705], ["O", "4e", 0.3035, 0.5369, 0.1335], ["O", "4e", 0.2933, 0.1607, 0.1086], ["O", "4e", 0.308, 0.7071, 0.2755], ["O", "4e", 0.3096, 0.1007, 0.7994], ["O", "4e", 0.3663, 0.5016, 0.7269], ["O", "4e", 0.4099, 0.6643, 0.9348], ["O", "4e", 0.4172, 0.2449, 0.8711], ["O", "4e", 0.4299, 0.5839, 0.4642]], "relaxed_in": "r²SCAN", "starting_structure": "a measured one from the Crystallography Open Database"}, "ground_state": {"method": "r²SCAN", "program": "our DFT code", "energy_above_hull_meV_per_atom": 1, "magnetic_order": "none"}, "notes_on_the_results": {"notes": ["VASP then ran HSE06 on three of the defect's structures and on the perfect cell, with the atoms held. Those are the states that were stable in r²SCAN or might become so, and the hybrid hasn't tested any other charge. The valence-band top is the perfect cell's highest level, moved by r²SCAN's step from its k-point to the true top, and the gap of 3.4 eV is HSE06's by our DFT code. These values leave out spin–orbit coupling, which narrows the ground state's gap by 0.06 eV.", "As the Fermi level rises through the gap, the defect's charge goes from +1 to −1. (+1/−1) lies 2.78 eV above the valence-band top and 0.65 eV below the conduction-band bottom. It takes more than one electron at once, but there the charge 0 lies 0.03 eV higher, so near that a negative U isn't shown.", "Counting from the valence-band top, the study from r²SCAN's energies, in the same gap, has (+1/0) at 2.62 eV; (0/−1) at 2.81 eV.", "At a charge of −1, it has 8 O at 2.32 to 2.50 Å, where Bi had 8 O at 2.35 to 2.51 Å. At a charge of +1, it has 8 O at 2.10 to 2.30 Å, where Bi had 8 O at 2.35 to 2.51 Å.", "At a charge of 0, HSE06 leaves a force of 2.7 eV/Å, net of any in the perfect cell, on an atom of a localised state that misses being stable by 0.03 eV, so that state might gain up to some tenths of an eV by relaxing.", "The remaining notes are on the crystal's structure and ground state.", "Without spin–orbit coupling, a wide gap in r²SCAN of an oxide of Bi is typically within about 10% of the measured edge of absorption."], "on_the_method": {"known_error": "Twenty donors' levels were 0.13 eV from measured ones on average, but the eight deeper than 0.1 eV were 0.3 off and the worst 1.2."}}, "run_times": {"this_property": ["Our DFT code, r²SCAN single point (80 atoms, 8 k-points): 13 s on 16 vCPUs (AMD EPYC).", "Our DFT code, HSE06 single point with band energies (80 atoms, 4 k-points, bands at 3 k-points): 6.7 min on 32 vCPUs (AMD EPYC).", "Our DFT code, r²SCAN single point with band energies (80 atoms, 16 k-points, bands at 4 k-points): 65 s on 16 vCPUs (Intel Xeon).", "Our DFT code, r²SCAN DFPT Γ-point phonons, permittivity and Born charges with their ground state (80 atoms, 18 k-points, further k-points of its own for the field's response): 21 min on 16 vCPUs (AMD EPYC).", "pydefect, finite-size charge corrections, 10 runs: 2 to 3 s each on 4 vCPUs, summing to 23 s.", "Its runs, timed or not, include those on the perfect crystal, and the semilocal search for the defect's structures."]}}